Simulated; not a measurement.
{"formula": "Ba2Ag2Au", "space_group": "C2/m", "property": "optical response and colour of a metal", "method": {"name": "r²SCAN", "program": "dft", "known_error": "In our tests on 21 metals, its reflectance near 633 nm missed the measured one by 4 percentage points in the median, but by 19 to 28 in copper, TiN and AuAl₂, and in an earlier test by 38 in VN."}, "notes": ["The spectrum is that of independent particles, without local fields or spin–orbit coupling. The free electrons' damping isn't calculated, but taken as 0.1 eV. The transitions between bands are smeared by 0.1 eV, and their lifetimes, which would smooth peaks and dips, are left out.", "A reflectance is a flat surface's at normal incidence, and the colour is that of its mirror reflection in daylight. They and ε are means over polarisations. The film is free-standing and has that mean ε, and the sunlight is AM1.5G. The sphere is far smaller than the wavelength, and a value for a range is a mean over photon energy.", "r²SCAN puts the filled d bands of Ag and Au too high, so any transitions from them begin too low, in a true metal by some tenths of an eV.", "The lowest plasmon is taken as the first energy at which ε₁ rises through zero with an ε₂ under 2, or under 5 if that zero is sharp. The strongest peak of energy loss can lie far higher."], "structure": {"cell": {"a": 12.08, "b": 4.751, "c": 12.661, "beta": 117.89}, "sites": [["Ba", "4i", 0.0856, 0, 0.3866], ["Ba", "4i", 0.3043, 0, 0.8619], ["Ag", "4i", 0.0455, 0, 0.9185], ["Ag", "4i", 0.3809, 0, 0.3883], ["Au", "4i", 0.4215, 0, 0.1822]], "relaxed_in": "r²SCAN", "starting_structure": "a calculated one from the Alexandria database"}, "values": {"unscreened_plasma_energy_of_free_electrons_eV": 2.68, "least_unscreened_plasma_energy_over_polarisations_eV": 2.44, "polarisation_of_plasmon_and_onset": "in the direction in which the crystal conducts best", "lowest_plasmon_eV": 7.46, "interband_onset_eV": null, "reflectance_percent": {"450 nm": 47, "550 nm": 50, "633 nm": 57, "650 nm": 57}, "permittivity_at_633_nm": {"ε1": -5.9, "ε2": 11}, "interband_ε2": {"0.5 eV": 52, "0.75 eV": 34, "1 eV": 25, "1.25 eV": 20, "1.5 eV": 16, "2 eV": 9.8, "3 eV": 4.8, "5 eV": 4.0}, "plasmonic_quality_−ε1/ε2_at_633_nm": 0.56, "colour_CIELAB": {"L*": 77, "a*": 3, "b*": 4, "C*": 5}, "sunlight_absorbed_by_an_opaque_piece_percent": 45, "daylight_through_a_10_nm_film_percent": 44, "width_of_hyperbolic_range_eV": 0.0, "absorption_of_a_small_sphere_in_water_um2_per_um3": {"400 to 700 nm": 36, "700 to 1350 nm": 8.1}, "mean_interband_ε2_from_800_to_2500_nm": 27}, "ground_state": {"method": "r²SCAN", "program": "dft", "energy_above_hull_meV_per_atom": 31, "magnetic_order": "none"}, "notes_on_the_results": {"notes": ["The free electrons' plasma energy is 2.68 eV (3.0 at 13° from c, 2.6 along b and 2.4 at 15° from a). The plasmon is given for light polarised in the direction in which the crystal conducts best. That polarisation's ε₁ first rises through zero at 3.97 eV, but with an ε₂ of 3.3 that is too damped to count as a plasmon. With such a loss a zero counts only if its width is under a fifth of its energy, and this one's width is 2.25 eV. The lowest zero that is sharp, or has little loss, is the plasmon at 7.46 eV.", "Up to 8 eV, the mean ε₂ of the transitions between bands has a local peak of 4.5 at 5.4 eV. For light polarised in the direction in which the crystal conducts best, the ε₂ of the transitions between bands is already over 1 at 0.3 eV, the lowest energy that is looked at, so no onset is given. A clear window, in which it stays under 1 just above the plasmon, is looked for only where the plasmon lies under 5 eV.", "At 633 nm, by axis, ε is −9.3 + 11i at 4° from c, −6.2 + 11i along b and −2.2 + 9.3i nearly perpendicular to the bc plane. Depending on the polarisation, the reflectance runs from 47 to 66%, a contrast of 19 points.", "Between 0.5 and 5 eV, a small sphere of it in water absorbs with its most prominent peak at 3.32 eV, where its cross-section for each volume is 67 μm² per μm³ and ε is −1.9 + 3.9i for the polarisation that absorbs most. The sphere's plasmon needs ε₁ near −3.5 and a small ε₂.", "From 3.35 eV to 4.12 eV, ε₁ is negative for one polarisation and positive for another, and that is the widest of several such stretches. But to count as hyperbolic it has to be larger in size than ε₂ in both, and no such range is 0.05 eV wide. Within that stretch it comes nearest at 3.91 eV, where ε is −0.92 + 3.4i at 27° from c and 0.91 + 3.3i at 55° from a."]}, "run_times": {"this_property": ["r²SCAN single point with independent-particle optics (10 atoms, 240 k-points, 184 bands, k·p interpolation between the k-points): 70 s on 16 vCPUs (AMD EPYC)."]}}